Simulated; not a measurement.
{"series": "on bare Ru(0001): SiL₄ dissociates at its bond to L", "what_changes": "the ligand L", "about": "These values are gathered from the members' own records, and the series may have further members that aren't given here. A pair of members is compared in the methods that have both. The methods disagree on it if two put it in opposite orders, each by more than any stated margin, and it's otherwise too close to tell if one is within that margin. Signs are counted likewise. A percentage is null where the mean size is within the margin. Agreement between methods doesn't show that they're right.", "quantities": [{"quantity": "the largest rise on the whole way from the reactants to the products, any desorption included, in eV", "methods_and_checks": ["Plane-wave PAW DFT on slabs in the DFT code, with no zero-point terms. A learned potential proposed the structures, r²SCAN+rVV10 converged them, and any other method is a single point on those. This sort of step missed our check against measurements. Against 10 barriers from the gas to the dissociation of H₂, CH₄ and NH₃ on elemental metals, derived from experiments, r²SCAN+rVV10 was off by 0.34 eV on average (55% of their mean size), and too low in 9. Of 24 differences over 0.3 eV between those cases, r²SCAN+rVV10 had the right sign in 24, and was off by 0.26 eV (35%) on average. Most of the references are for a rigid face, where ours relaxes. That of H₂ on Ru is on the way in from the gas, where ours is a later saddle. No precursor was checked. RPBE has no dispersion term, so can put a state that dispersion binds, as it does a large adsorbed molecule, far too high. The methods' agreement is therefore also counted without it."], "members": [{"member": "Cl", "note": "Its own record lists a doubt.", "r²SCAN+rVV10": 0.24, "rev-vdW-DF2": 0.22, "RPBE": 1.15}, {"member": "H", "note": "No saddle was found. Its own record lists a doubt.", "r²SCAN+rVV10": 0.0}]}]}